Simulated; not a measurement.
{"formula": "K3Ca2NbO6", "space_group": "C2/m", "property": "spin–orbit splittings at the band edges", "method": {"name": "r²SCAN with spin–orbit coupling", "program": "dft", "known_error": "In our tests on 11 semiconductors with no atom heavier than tellurium, r²SCAN's split-off energies were typically 5% under the measured ones (in Carrier and Wei, arXiv:cond-mat/0403409), while its gaps are usually too narrow, and its spin splittings have had only one test against measurement (Sakano et al., arXiv:1205.3005)."}, "notes": ["The bands, and so the gap, were made self-consistent with spin–orbit coupling, with no atom moved.", "The crystal has an inversion, which with time reversal keeps every level twofold, so no band's spins are split.", "Coordinates of k are in the reciprocal axes of the conventional cell.", "The remaining notes are on the crystal's structure and ground state.", "In a wide-gap oxide of Ti, V, Nb, Ta, Mo or W, the gap in r²SCAN is typically 0 to 15% below the measured edge of absorption, by our tests."], "values": {"r²SCAN_gap_without_the_coupling_eV": 4.15, "r²SCAN_gap_with_the_coupling_eV": 4.15, "valence_top_at": "near k = (0.11, 1, 0.33)", "conduction_bottom_at": "zone-boundary point k = (0, 1, 0)", "valence_spin_splitting_meV": 0, "valence_spin_splitting_coefficient_α_eV_Å": 0, "conduction_spin_splitting_meV": 0, "conduction_spin_splitting_coefficient_α_eV_Å": 0}, "structure": {"cell": {"a": 5.828, "b": 10.083, "c": 6.396, "beta": 107.73}, "sites": [["K", "2a", 0, 0, 0], ["K", "4g", 0, 0.3307, 0], ["Ca", "4h", 0, 0.1665, 0.5], ["Nb", "2d", 0, 0.5, 0.5], ["O", "4i", 0.2721, 0, 0.6849], ["O", "8j", 0.2068, 0.3548, 0.6844]], "relaxed_in": "r²SCAN", "starting_structure": "a calculated one from the Alexandria database"}, "ground_state": {"method": "r²SCAN", "program": "dft", "energy_above_hull_meV_per_atom": 15, "magnetic_order": "none"}, "notes_on_the_results": {"notes": ["Without the coupling, neither edge is a threefold level that lies clear of the other bands, so no split-off energy is given."]}, "run_times": {"this_property": ["r²SCAN+SOC single point with band energies (12 atoms, 60 k-points, with a search for the band edges over many further k-points): 26 s on 16 vCPUs (Intel Xeon)."]}}